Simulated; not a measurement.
{"formula": "Cs2Rb3IO6", "space_group": "C2/m", "property": "effective masses", "method": {"name": "r²SCAN without spin–orbit coupling or phonons, as the bare bands' conductivity masses, averaged over each edge's carriers at 300 K", "program": "The DFT code and BoltzTraP2 26.3.1", "known_error": "We have no test on bands as narrow as its holes', whose masses depend strongly on the functional, and whose real carriers often hop as small polarons, while in our tests the electrons' masses of 12 semiconductors were 8% off HSE06's."}, "notes": ["A carrier's mass is the harmonic mean over directions.", "The distance to the next band is the least at one k-point, among the states within 0.1 eV of the edge.", "Coordinates of k are in the reciprocal axes of the conventional cell.", "The remaining notes are on the crystal's structure and ground state.", "The gap in r²SCAN is typically 20 to 30% too narrow, by our tests."], "structure": {"cell": {"a": 6.804, "b": 11.67, "c": 6.737, "beta": 111.98}, "sites": [["Cs", "4g", 0, 0.3249, 0], ["Rb", "2a", 0, 0, 0], ["Rb", "4h", 0, 0.1655, 0.5], ["I", "2d", 0, 0.5, 0.5], ["O", "4i", 0.3362, 0, 0.6772], ["O", "8j", 0.1805, 0.3841, 0.6775]], "relaxed_in": "r²SCAN", "starting_structure": "a calculated one from the Open Quantum Materials Database"}, "values": {"electron_mass_mₑ": 0.47, "electron_masses_by_direction_mₑ": {"at 7° from the normal to the bc plane": 0.45, "at 7° from c": 0.47, "along b": 0.51}, "electron_density_of_states_mass_mₑ": 0.46, "effective_density_of_conduction_states_at_300_K_per_cm3": 7.9e+18, "conduction_bottom_at": "Γ", "distance_to_the_next_conduction_band_eV": 2.07, "hole_mass_mₑ": 8.4, "hole_masses_by_direction_mₑ": {"along [101]": 4.4, "along [10−1]": 11, "along b": 25}, "hole_density_of_states_mass_mₑ": 16, "effective_density_of_valence_states_at_300_K_per_cm3": 1.6e+21, "valence_top_at": "zone-boundary point k = (0, 0, 0.5)", "distance_to_the_next_valence_band_eV": 0.0}, "ground_state": {"method": "r²SCAN", "program": "dft", "energy_above_hull_meV_per_atom": 0, "magnetic_order": "none"}, "run_times": {"this_property": ["r²SCAN single point with band energies, 5 runs (12 atoms, 36 k-points): from 11 s (bands at 68 k-points) to 24 s (bands at 200 k-points) on 16 vCPUs (Intel Xeon), summing to 91 s.", "r²SCAN single point with band energies (12 atoms, 36 k-points, bands at 1 k-point): 13 s on 4 vCPUs (Intel Xeon).", "BoltzTraP2, band interpolation and Boltzmann transport (12 atoms, 4 bands, 528 irreducible k-points): 5 s on 4 vCPUs (Intel Xeon).", "Together these used 25 vCPU-minutes."]}}